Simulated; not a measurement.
{"formula": "Zn2SnO4", "space_group": "P4_122", "property": "a dopant's or impurity's charge states, levels and formation energy", "of": {"defect": "Bi on Sn's site"}, "series": ["Guests on Sn's site in Zn2SnO4 (P4_122)", "Bi on Sn's site in different crystals"], "results": {"r²SCAN": {"method": {"name": "r²SCAN supercell at one k-point, searched from several starting structures in PBEsol, corrected for its size, and set against HSE06's band edges, with the energies of the states that are stable or nearly so from a larger supercell of 280 atoms", "program": "VASP 6.6.1 for the supercells and the alignment of the band edges, and our DFT code for the host's permittivities, gap in HSE06 and competing phases, with our own scripts for the search, the relaxations and the size correction", "known_error": "As it's run here, 16 levels of single donors were 0.12 eV from measured ones on average, or 39% of their mean depth. It gave no value for 4 more, which may be the harder ones. The tests of the method as it's run here weren't blind: the calculation, and our rules for which values count, were refined after results on those cases had been seen, though nothing was fitted to them. With earlier builds and no larger supercell, a blind test missed our pass mark on 20 donors, whose depths were 0.15 eV from measured ones on average (75% of the mean depth). Formation energies were checked only for 8 interstitial 3d metals in Si, and were 0.43 eV (16%) from measured ones on average, and mostly too low.", "formation_energies": "They are VASP's, all lowered by 0.06 eV, which is our DFT code's difference from it on single points at a charge of +1, each with its own elements. That is because VASP's PAW files here are lighter. At a charge of −1 the shifted energy still lies about 0.19 eV below our DFT code's."}, "values": {"host_band_gap_in_HSE06_eV": 3.27, "stable_charges": [1, 0, -1], "transition_levels": [{"charges": "+1/0", "above_valence_band_eV": 2.28, "below_conduction_band_eV": 0.99}, {"charges": "0/-1", "above_valence_band_eV": 2.55, "below_conduction_band_eV": 0.72}], "formation_energy_with_fermi_level_at_valence_band_top_eV": {"+1": -0.82, "0": 1.46, "-1": 4.01}, "formation_energy_with_fermi_level_in_mid_gap_eV": 0.82, "growth_for_these_energies": {"favours_the_defect": "most", "chemical_potentials_from_elements_at_0_K_eV": {"Bi": -1.73, "Sn": -3.41}, "in_equilibrium_with": ["the phases into which the crystal would decompose, in its place", "O₂ gas at 1000 K and 1 bar", "solid Bi₂Sn₂O₇ from OQMD", "solid SnO₂ from the Materials Project"]}, "unpaired_electrons": {"+1": 0, "0": 1, "-1": 0}}, "bader_charges": {"method": "Bader's partition of r²SCAN's density in our DFT code, on VASP's structures and spins, in units of e. They are usually much smaller than formal charges.", "by_the_cell's_charge": {"+1": {"guest": 2.56, "atom_that_it_replaces": 2.53, "nearest_neighbours": [{"element": "O", "count": 6, "mean_charge": -1.22, "in_the_perfect_crystal": -1.31}]}, "0": {"guest": 2.18, "atom_that_it_replaces": 2.53, "nearest_neighbours": [{"element": "O", "count": 6, "mean_charge": -1.25, "in_the_perfect_crystal": -1.31}]}, "−1": {"guest": 1.92, "atom_that_it_replaces": 2.53, "nearest_neighbours": [{"element": "O", "count": 6, "mean_charge": -1.3, "in_the_perfect_crystal": -1.31}]}}}, "second_code": {"method": "Our DFT code repeated the stable states in r²SCAN as single points on VASP's structures and spins, with its own PAW files and its own energies of the elements. It then searched each for a lower electronic state, with the spin free and the atoms held. The structures, the band edges, any change in a larger supercell and any hydrogen-like estimate are taken from the first calculation, so those aren't checked.", "levels_above_valence_band": {"(+1/0)": {"VASP_eV": 2.28, "dft_eV": 2.42, "difference_as_percent_of_the_gap": 4.2}, "(0/−1)": {"VASP_eV": 2.55, "dft_eV": 2.6, "difference_as_percent_of_the_gap": 1.5}}, "formation_energy_from_the_elements_in_mid_gap": {"VASP_eV": 2.56, "dft_eV": 2.5, "difference_as_percent": -2.2}, "search_by_charge": {"+1": "It found no state more than 0.05 eV lower.", "0": "It found no state more than 0.05 eV lower.", "−1": "It found no state more than 0.05 eV lower."}}, "g0w0": {"method": "Our DFT code ran G₀W₀ from r²SCAN, without spin–orbit coupling, on the host's own cell, with a k-mesh of 3×3×2, and on the defect's closed shells, with the supercell's 112 sites and one k-point. A closed shell's quasiparticle gives the level with the atoms held, and our own code corrects that for the cell's size, taking its charge as a point. VASP's energy of the relaxation that follows is added where an electron leaves, and subtracted where one arrives. A level that takes several electrons at once is the mean of its steps. These levels weren't converged in the cell's size or checked against measurements, and a d or f level can depend strongly on the functional from which G₀W₀ starts.", "host's_gap_eV": 3.85, "levels": {"(+1/0)": {"r²SCAN's_level_as_percent_of_HSE06's_gap": 70, "G₀W₀'s_level_above_its_valence_band_eV": 2.63, "as_percent_of_its_gap": 68, "steps": [{"from_charge": 1, "to_charge": 0, "G₀W₀'s_level_with_the_atoms_held_eV": 3.49, "r²SCAN's_relaxation_energy_eV": 0.85, "change_in_a_larger_supercell_eV": -0.01}]}, "(0/−1)": {"r²SCAN's_level_as_percent_of_HSE06's_gap": 78, "G₀W₀'s_level_above_its_valence_band_eV": 2.86, "as_percent_of_its_gap": 74, "steps": [{"from_charge": -1, "to_charge": 0, "G₀W₀'s_level_with_the_atoms_held_eV": 2.1, "r²SCAN's_relaxation_energy_eV": 0.8, "change_in_a_larger_supercell_eV": -0.04}]}}}}, "HSE06": {"method": {"name": "HSE06 supercell at one k-point, with the atoms relaxed from where r²SCAN left them after a search in PBEsol, and corrected for its size, with r²SCAN's changes of energy in a larger supercell of 280 atoms", "program": "Our DFT code, after the semilocal runs in VASP 6.6.1, with our own scripts for the search, the relaxations and the size correction", "known_error": "As it's run here, 19 levels of single donors were 0.10 eV from measured ones on average, or 32% of their mean depth. It gave no value for 1 more, which may be the harder ones. The tests of the method as it's run here weren't blind: the calculation, and our rules for which values count, were refined after results on those cases had been seen, though nothing was fitted to them. With an earlier build of VASP, no larger supercell and the atoms held, a blind test missed our pass mark on 20 donors, whose depths were 0.13 eV from measured ones on average (59% of the mean depth)."}, "values": {"host_band_gap_eV": 3.31, "stable_charges": [1, 0, -1], "transition_levels": [{"charges": "+1/0", "above_valence_band_eV": 2.51, "below_conduction_band_eV": 0.81}, {"charges": "0/-1", "above_valence_band_eV": 2.56, "below_conduction_band_eV": 0.75}], "capture_of_a_carrier": {"charge_before": 0, "captures": "hole", "zero_phonon_line_eV": 2.51, "relaxation_energy_eV": 1.11, "mean_phonon_energy_meV": 62, "huang_rhys_factor": 17.9, "classical_barrier_to_nonradiative_capture_eV": 0.44, "emission_peak_if_radiative_eV": 1.39, "emission_width_at_300_K_eV": 0.68}}}, "DD-RSH-CAM": {"method": {"name": "DD-RSH-CAM supercell at one k-point, with the atoms relaxed from where r²SCAN left them after a search in PBEsol, and corrected for its size, with r²SCAN's changes of energy in a larger supercell of 280 atoms", "program": "Our DFT code, after the semilocal runs in VASP 6.6.1, with our own scripts for the search, the relaxations and the size correction", "known_error": "As it's run here, 20 levels of single donors were 0.15 eV from measured ones on average, or 50% of their mean depth, and mostly too deep. The tests of the method as it's run here weren't blind: the calculation, and our rules for which values count, were refined after results on those cases had been seen, though nothing was fitted to them. With an earlier build of VASP, no larger supercell and the atoms held, a blind test missed our pass mark on 17 donors, whose depths were 0.19 eV from measured ones on average (79% of the mean depth)."}, "values": {"host_band_gap_eV": 4.78, "stable_charges": [1, -1], "further_charges_may_be_stable": true, "transition_levels": [{"charges": "+1/-1", "above_valence_band_eV": 3.72, "below_conduction_band_eV": 1.06}]}}}, "formation_energy_from_the_elements_in_mid_gap": {"about": "The guest comes from its element at 0 K, and any atom that it replaces returns to its own, so no compound limits their chemical potentials. The Fermi level is in the middle of HSE06's gap, and each method has its own lowest charge there. The elements have r²SCAN's structures and magnetic orders in each method, but for weak moments and moves worth under 0.05 eV, and any change that r²SCAN found in a larger supercell is added in each. Unless it's noted otherwise, the r²SCAN and rev-vdW-DF2 values are VASP's, shifted by our DFT code's difference from it on single points in r²SCAN. The HSE06 value comes from the same code and supercells as its levels, with no dispersion forces. The rev-vdW-DF2 value comes from single points in VASP on r²SCAN's structures and spins, at each charge within 0.5 eV of the lowest in r²SCAN. HSE06's and rev-vdW-DF2's formation energies haven't been checked against measurements.", "r²SCAN": {"program": "VASP, shifted towards our DFT code", "charge": 1, "energy_eV": 2.5}, "HSE06": {"program": "our DFT code", "charge": 1, "energy_eV": 2.61, "by_charge_with_fermi_level_at_valence_band_top_eV": {"+1": 0.95, "0": 3.46, "−1": 6.02}}, "rev-vdW-DF2": {"program": "VASP, shifted towards our DFT code", "charge": 1, "energy_eV": 2.33}, "agreement": {"on_the_sign": "they agree", "spread_eV": 0.28, "spread_as_percent_of_the_mean_size": 11}}, "explaining_quantities": {"about": "These are for the first supercell, and the charges that came out stable, except those whose energy is only an estimate. Each functional relaxes from the last one's structure, and stops once it's predicted to gain under 8 meV more (16 in r²SCAN, after its first step), so distances may be a few hundredths of an Å off its own minimum, or still the last one's. One k-point can split bonds that should be equal, by as much as 6% for a soft centre in a narrow gap, and so a splitting of that size doesn't show a real distortion. A guest's move off its site may be false too. Orbitals are Kohn–Sham ones at the supercell's one k-point, which misses the band edges, and count from that functional's own valence-band top with no correction for the cell's charge, so they aren't transition levels. The nearest atoms needn't all be bonded.", "host_band_edges_on_r²SCAN's_structure_with_the_mean_potentials_aligned": {"r²SCAN": {"valence_band_top_eV": 0.0, "conduction_band_bottom_eV": 2.01}, "HSE06": {"valence_band_top_eV": -0.96, "conduction_band_bottom_eV": 2.31}}, "host_static_permittivity_in_r²SCAN_principal_values": [10.9, 10.9, 10.9], "r²SCAN": {"moments_and_shares": "within VASP's atomic spheres", "nearest_atoms_of_the_replaced_atom_Å": {"O": [2.04, 2.04, 2.08, 2.08, 2.11, 2.11]}, "by_charge": {"+1": {"nearest_atoms_Å": {"O": [2.08, 2.08, 2.12, 2.12, 2.15, 2.15]}, "guest_off_its_site_Å": 0.01, "largest_move_of_a_host_atom_Å": 0.07, "the_cell's_moment_μB": 0, "highest_filled_orbital": {"eV": -0.09, "percent_on_the_guest": 0}, "lowest_empty_orbital": {"eV": 1.84, "percent_on_the_guest": 24}}, "0": {"nearest_atoms_Å": {"O": [2.17, 2.18, 2.23, 2.23, 2.28, 2.28]}, "guest_off_its_site_Å": 0.08, "largest_move_of_a_host_atom_Å": 0.19, "the_cell's_moment_μB": 1, "moment_on_the_guest_μB": 0.12, "highest_filled_orbital": {"eV": 1.11, "percent_on_the_guest": 22}, "lowest_empty_orbital": {"eV": 1.68, "percent_on_the_guest": 22}}, "-1": {"nearest_atoms_Å": {"O": [2.24, 2.24, 2.32, 2.32, 2.4, 2.41]}, "guest_off_its_site_Å": 0.14, "largest_move_of_a_host_atom_Å": 0.31, "the_cell's_moment_μB": 0, "highest_filled_orbital": {"eV": 1.24, "percent_on_the_guest": 19}, "lowest_empty_orbital": {"eV": 2.9, "percent_on_the_guest": 2}}}}, "HSE06": {"moments_and_shares": "Hirshfeld's and Voronoi's, in our DFT code", "nearest_atoms_of_the_replaced_atom_Å": {"O": [2.03, 2.03, 2.07, 2.07, 2.1, 2.1]}, "by_charge": {"+1": {"nearest_atoms_Å": {"O": [2.05, 2.05, 2.09, 2.09, 2.12, 2.12]}, "guest_off_its_site_Å": 0.01, "largest_move_of_a_host_atom_Å": 0.07, "the_cell's_moment_μB": 0, "highest_filled_orbital": {"eV": -0.07, "percent_on_the_guest": 0}, "lowest_empty_orbital": {"eV": 3.42, "percent_on_the_guest": 16}}, "0": {"nearest_atoms_Å": {"O": [2.14, 2.15, 2.2, 2.2, 2.26, 2.26]}, "guest_off_its_site_Å": 0.08, "largest_move_of_a_host_atom_Å": 0.17, "the_cell's_moment_μB": 1, "moment_on_the_guest_μB": 0.18, "highest_filled_orbital": {"eV": 1.83, "percent_on_the_guest": 21}, "lowest_empty_orbital": {"eV": 3.11, "percent_on_the_guest": 19}}, "-1": {"nearest_atoms_Å": {"O": [2.21, 2.21, 2.3, 2.3, 2.4, 2.4]}, "guest_off_its_site_Å": 0.14, "largest_move_of_a_host_atom_Å": 0.29, "the_cell's_moment_μB": 0, "highest_filled_orbital": {"eV": 1.86, "percent_on_the_guest": 19}, "lowest_empty_orbital": {"eV": 4.2, "percent_on_the_guest": 1}}}}, "DD-RSH-CAM": {"moments_and_shares": "Hirshfeld's and Voronoi's, in our DFT code", "nearest_atoms_of_the_replaced_atom_Å": {"O": [2.01, 2.02, 2.06, 2.06, 2.09, 2.09]}, "by_charge": {"+1": {"nearest_atoms_Å": {"O": [2.03, 2.03, 2.08, 2.08, 2.1, 2.1]}, "guest_off_its_site_Å": 0.01, "largest_move_of_a_host_atom_Å": 0.07, "the_cell's_moment_μB": 0, "highest_filled_orbital": {"eV": -0.06, "percent_on_the_guest": 0}, "lowest_empty_orbital": {"eV": 5.06, "percent_on_the_guest": 13}}, "-1": {"nearest_atoms_Å": {"O": [2.2, 2.2, 2.29, 2.29, 2.4, 2.4]}, "guest_off_its_site_Å": 0.13, "largest_move_of_a_host_atom_Å": 0.28, "the_cell's_moment_μB": 0, "highest_filled_orbital": {"eV": 2.41, "percent_on_the_guest": 21}, "lowest_empty_orbital": {"eV": 5.7, "percent_on_the_guest": 1}}}}}, "structure": {"host": {"relaxed_in": "r²SCAN", "relaxed_by": "our DFT code", "cell": {"a": 6.133, "c": 8.615}, "sites": [["Zn", "4a", 0, 0.225, 0], ["Zn", "4c", 0.2538, 0.2538, 0.375], ["Sn", "4b", 0.5, 0.2339, 0], ["O", "8d", 0.0103, 0.2554, 0.7561], ["O", "8d", 0.2574, 0.4776, 0.9901]], "starting_structure": "a calculated one from the Alexandria database"}, "defect_in_r²SCAN": {"supercell_vectors_Å": [[6.133, 6.133, -8.615], [6.133, -6.133, -8.615], [-6.133, 6.133, -8.615]], "the_16_nearest_atoms_from_the_guest_by_charge_Å": {"+1": [["O", 1.54, -1.4, 0.05], ["O", -1.54, -1.4, -0.06], ["O", 0.14, 0.15, 2.11], ["O", -0.14, 0.16, -2.11], ["O", 1.51, 1.53, 0.09], ["O", -1.51, 1.53, -0.1], ["Zn", 3.11, -0.03, 0.01], ["Zn", -3.12, -0.03, -0.02], ["Zn", 1.72, -1.42, 2.2], ["Zn", -1.73, -1.42, -2.21], ["Sn", 1.65, 1.66, 2.18], ["Sn", -1.66, 1.66, -2.19], ["Zn", 1.51, -3.04, -1.11], ["Zn", -1.51, -3.04, 1.11], ["Zn", -1.55, 0.14, 3.27], ["Zn", 1.55, 0.14, -3.28]], "0": [["O", 1.65, -1.42, 0.09], ["O", -1.65, -1.42, -0.09], ["O", 0.18, 0.22, 2.21], ["O", -0.19, 0.22, -2.21], ["O", -1.59, 1.62, -0.12], ["O", 1.59, 1.63, 0.11], ["Zn", 3.1, 0.04, 0.03], ["Zn", -3.1, 0.04, -0.02], ["Zn", 1.74, -1.35, 2.21], ["Zn", -1.75, -1.35, -2.21], ["Sn", 1.65, 1.72, 2.17], ["Sn", -1.66, 1.72, -2.18], ["Zn", 1.53, -2.98, -1.1], ["Zn", -1.53, -2.98, 1.1], ["Zn", 1.52, 0.21, -3.26], ["Zn", -1.53, 0.21, 3.27]], "-1": [["O", -1.74, -1.41, -0.12], ["O", 1.74, -1.41, 0.14], ["O", 0.23, 0.28, 2.29], ["O", -0.24, 0.28, -2.29], ["O", -1.67, 1.72, -0.12], ["O", 1.67, 1.73, 0.14], ["Zn", -3.08, 0.1, 0.0], ["Zn", 3.08, 0.1, 0.04], ["Zn", 1.74, -1.28, 2.21], ["Zn", -1.76, -1.28, -2.19], ["Sn", -1.67, 1.78, -2.16], ["Sn", 1.65, 1.78, 2.18], ["Zn", 1.55, -2.91, -1.07], ["Zn", -1.56, -2.91, 1.09], ["Zn", 1.48, 0.28, -3.25], ["Zn", -1.48, 0.27, 3.26]]}}}, "notes": {"on all the methods": ["Charges from +1 to −1 were calculated, in a supercell of 112 atoms whose images lie 12.2 Å apart. There, at one mean-value k-point, away from Γ, VASP relaxed 26 defect structures with PBEsol, and then, with r²SCAN, the best at each charge that the defect held. A relaxation stops, often at its first step in the second functional, once it is predicted to gain under 4 meV more in the first or 8 meV in the second (16 after its first step), and that gain is counted. One that runs out of steps may have up to 50 meV left. The size correction (after Kumagai and Oba) uses a static permittivity of 10.9. Of the structures in PBEsol, 12 began from random distortions, at charges of +1, 0 and −1. Where PBEsol left other forms near the best there, the lowest few were relaxed in r²SCAN too. That stage found no clearly lower state that is counted.", "Spin–orbit coupling is left out, and could move a level in the 6p shell of Bi by half an eV or more, though hardly one in its 6s shell.", "Only the nearest neighbours are listed, so longer bonds may be left out.", "Every value leaves out spin–orbit coupling, which in r²SCAN hardly changes the host's gap.", "The host was relaxed with its symmetry kept. On a coarser k-mesh that both codes took, VASP's gap with the supercell's PAW files differs from our DFT code's in HSE06 by −0.052 eV (−1.6%), and in DD-RSH-CAM by −0.070 eV (−1.5%). The conduction-band bottom is set by our DFT code's gap, so depths below it from VASP's cells would change by as much against VASP's own.", "DD-RSH-CAM's share of exact exchange comes from the electronic permittivity in r²SCAN, and wasn't made self-consistent. Fitted to the screening in the random-phase approximation on r²SCAN's bands, its inverse range is 1.46 Å⁻¹.", "The search can still miss a lower structure. In 91 settled defects of a random sample, twelve further random starting structures at each charge that they held lowered the least energy at some Fermi level by over 0.1 eV in 11, in r²SCAN's first supercell. The median of those falls was 0.4 eV (17% of the gap), and the largest 1.9 eV. Counting unstable charges too, 27 of 424 states fell by over 0.1 eV. This record's values include no such further random structures.", "To scale any error here, 0.1 eV is 3.1% of this crystal's gap in HSE06. The tests and other runs of ours that the methods' notes cite mostly used earlier builds of the programs."], "on r²SCAN": ["Aligned by the mean electrostatic potential, HSE06's valence-band top lies 0.96 eV below r²SCAN's, and its conduction-band bottom 0.30 eV above r²SCAN's, whose gap is 2.01 eV with the supercell's settings. Unless it is said below, a deep level stays put while those edges move, so its depth changes by that edge's shift.", "With r²SCAN, VASP also relaxed the states that are stable or nearly so in a larger supercell, of 280 atoms whose images lie 16.2 Å apart, and corrected them likewise. That changed their energies by −0.02 eV at +1, −0.02 eV at 0 and −0.06 eV at −1. The results include those changes, while the structures and the relaxation that follows a capture are the first cell's. Any other charge takes the change of the nearest one that was repeated.", "At a charge of +1, it has 6 O at 2.08 to 2.15 Å, where Sn had 6 O at 2.03 to 2.11 Å. At a charge of −1, it has 6 O at 2.24 to 2.41 Å, where Sn had 6 O at 2.03 to 2.11 Å.", "These energies put the crystal 7 meV per atom above its competing phases of other formulas, which is within the functional's error, so it is taken as level with them, which narrows the chemical potentials' range or fixes them.", "Of that relaxation, 0.27 eV is the correction for the cell's size, mostly for the ions' polarisation beyond it. The motion and its forces are only those within the cell. By the forces that set off that motion, the phonons' mean energy is 58 meV, and so the Huang–Rhys factor is 16. That makes the band 0.55 eV wide at half its height in the cold, and 0.61 eV at 300 K. The two states' parabolas cross 0.49 eV up, which is the classical barrier to capture without light. Any error in HSE06's gap passes into these energies. Stiff modes rule the phonons' mean energy, so the Huang–Rhys factor is a lower bound. The hole is taken from its band's edge, though by this method it first traps itself in this crystal, by 0.42 eV, which would lower the zero-phonon line by as much. In our tests of an earlier version of this method in GaN, emission peaks were 0.15 to 0.9 eV too low, or 4 to 26% of its gap.", "O₂ is taken as no richer than at 1000 K and 1 bar, and all else is at 0 K. With the Fermi level less than 0.82 eV above the valence-band top its energy is below zero, so it would form until it had pushed the Fermi level back.", "HSE06 often makes so wide a gap too narrow, by a few tenths of an eV or, in the widest, by over 2 eV, so levels may lie further from one edge or both than is given, and one just inside the true gap may be missed. The edges' error also passes into the formation energies of charged states, and of those with a shallow or localised carrier.", "The chemical potentials rest on energies at 0 K in r²SCAN, by our DFT code, of the elements, the host and any competing phases, each relaxed within its symmetry and searched for lower magnetic states in small cells. Those phases were picked from lists of known and predicted crystals by earlier calculations and learned potentials' estimates, so one may have been missed. Unmeasured cells that seem to be only the host with a little of the guest weren't counted."], "on HSE06": ["Our DFT code then relaxed the perfect cell and three of the defect's structures in HSE06, on the same lattice. The perfect cell's atoms moved by up to 0.02 Å, which gained 0.13 eV, and the defect's structures were given the same moves beforehand. The valence-band top and the gap of 3.31 eV are HSE06's by our DFT code for the crystal's own cell, whose atoms were relaxed likewise, but on a k-mesh and with its symmetry kept. That widened the gap by 0.04 eV.", "At each structure's end our DFT code searched for a lower electronic state, with the net spin free. The atoms were held in that search, so it can miss a state that is lower only once they have moved. For the states that count it found none more than 0.03 eV lower.", "With r²SCAN, VASP also relaxed the states that are stable or nearly so in a larger supercell, of 280 atoms whose images lie 16.2 Å apart, and corrected them likewise. That changed their energies by −0.02 eV at +1, −0.02 eV at 0 and −0.06 eV at −1. HSE06 wasn't run in that cell, and its energies at those charges are given the same changes. Any other charge takes the change of the nearest one that was repeated.", "As the Fermi level rises through the gap, the defect's charge goes from +1 to 0, then −1. (+1/0) lies 2.51 eV above the valence-band top and 0.81 eV below the conduction-band bottom. (0/−1) lies 2.56 eV above the valence-band top and 0.75 eV below the conduction-band bottom.", "At a charge of +1, it has 6 O at 2.05 to 2.12 Å, where Sn had 6 O at 2.02 to 2.10 Å. At a charge of 0, with one unpaired electron and 90% of the atoms' spin on one Bi and six O, it has 6 O at 2.14 to 2.26 Å, where Sn had 6 O at 2.02 to 2.10 Å. At a charge of −1, it has 6 O at 2.21 to 2.40 Å, where Sn had 6 O at 2.02 to 2.10 Å.", "The defect's own relaxation in HSE06 gained 0.04 eV at +1, 0.04 eV at 0 and 0.02 eV at −1.", "At a charge of 0 the defect can capture a hole from the valence-band top, which frees 2.51 eV. The atoms then move, by 1.9 amu^½ Å in mass-weighted distance, and give 1.11 eV to phonons, so the emission peaks at 1.39 eV. Of that relaxation, 0.29 eV is the correction for the cell's size, mostly for the ions' polarisation beyond it. The motion and its forces are only those within the cell. By the forces that set off that motion, the phonons' mean energy is 62 meV, and so the Huang–Rhys factor is 18. That makes the band 0.62 eV wide at half its height in the cold, and 0.68 eV at 300 K. The two states' parabolas cross 0.44 eV up, which is the classical barrier to capture without light. Any error in HSE06's gap passes into these energies. Stiff modes rule the phonons' mean energy, so the Huang–Rhys factor is a lower bound. This hybrid's light, as it's calculated here, wasn't checked against measurement.", "The charge 0 is stable by only 0.03 eV, which is within this method's error, so it may not be stable at all. HSE06 often makes so wide a gap too narrow, by a few tenths of an eV or, in the widest, by over 2 eV, so levels may lie further from one edge or both than is given, and one just inside the true gap may be missed."], "on DD-RSH-CAM": ["Our DFT code then relaxed the perfect cell and three of the defect's structures in DD-RSH-CAM, on the same lattice. The perfect cell's atoms moved by up to 0.04 Å, which gained 0.55 eV, and the defect's structures were given the same moves beforehand. The valence-band top and the gap of 4.78 eV are DD-RSH-CAM's by our DFT code for the crystal's own cell, whose atoms were relaxed likewise, but on a k-mesh and with its symmetry kept. That widened the gap by 0.08 eV. DD-RSH-CAM's share of exact exchange falls from 100% at short range to 24% at long range, which is the inverse of the crystal's electronic permittivity, and is half way between at 0.3 Å.", "At each structure's end our DFT code searched for a lower electronic state, with the net spin free. The atoms were held in that search, so it can miss a state that is lower only once they have moved. For the states that count it found none more than 0.03 eV lower.", "With r²SCAN, VASP also relaxed the states that are stable or nearly so in a larger supercell, of 280 atoms whose images lie 16.2 Å apart, and corrected them likewise. That changed their energies by −0.02 eV at +1, −0.02 eV at 0 and −0.06 eV at −1. DD-RSH-CAM wasn't run in that cell, and its energies at those charges are given the same changes. Any other charge takes the change of the nearest one that was repeated.", "As the Fermi level rises through the gap, the defect's charge goes from +1 to −1. (+1/−1) lies 3.72 eV above the valence-band top and 1.06 eV below the conduction-band bottom. It takes more than one electron at once, but there the charge 0 lies 0.01 eV higher, so near that a negative U isn't shown.", "That puts (+1/0) 0.99 eV and (0/−1) 0.72 eV below HSE06's conduction-band bottom.", "At a charge of +1, it has 6 O at 2.03 to 2.10 Å, where Sn had 6 O at 2.01 to 2.09 Å. At a charge of −1, it has 6 O at 2.20 to 2.40 Å, where Sn had 6 O at 2.01 to 2.09 Å.", "The defect's own relaxation in DD-RSH-CAM gained 0.06 eV at +1, 0.04 eV at 0 and 0.03 eV at −1.", "The following capture's numbers are only for information, and aren't settled, since one of its two states isn't counted as stable. At a charge of −1 the defect can capture a hole from the valence-band top, which frees 3.71 eV. The atoms then move, by 1.6 amu^½ Å in mass-weighted distance, and give 0.94 eV to phonons, so the emission peaks at 2.77 eV. Of that relaxation, 0.29 eV is the correction for the cell's size, mostly for the ions' polarisation beyond it. The motion and its forces are only those within the cell. By the forces that set off that motion, the phonons' mean energy is 61 meV, and so the Huang–Rhys factor is 15. That makes the band 0.56 eV wide at half its height in the cold, and 0.62 eV at 300 K. The two states' parabolas cross 2.1 eV up, which is the classical barrier to capture without light. Any error in DD-RSH-CAM's gap passes into these energies. This capture is at the level (0/−1), 3.71 eV above the valence-band top and 1.07 eV below the conduction-band bottom. That isn't among the levels above, since the state at a charge of 0 misses being stable by 0.01 eV where it comes nearest. In that state, with one unpaired electron and 92% of the atoms' spin on one Bi and six O, it has 6 O at 2.12 to 2.26 Å, where Sn had 6 O at 2.01 to 2.09 Å.", "In our tests on oxides of Zn, Cd or main-group metals, DD-RSH-CAM's gap was usually wider than the measured one, in nine of them by 0.7 eV on average. So this gap may be too wide, and levels may lie nearer one edge or both than is given."]}, "run_times": ["HSE06 single point, with a search for lower states, in our DFT code (112 atoms): 18 s on one H100.", "HSE06 relaxation, with a search for lower states, in our DFT code (112 atoms): 21 s on one H200.", "HSE06 band edges of the host in our DFT code (28 atoms): 30 s on 16 vCPUs (AMD EPYC).", "HSE06 relaxation of the host's own cell in our DFT code (28 atoms): 87 s on 8 vCPUs (AMD EPYC).", "HSE06 band edges of the host in our DFT code (28 atoms): 61 s on 8 vCPUs (AMD EPYC).", "HSE06 relaxation, with a search for lower states, in our DFT code, 3 runs (112 atoms): 756 to 4,527 s each on 16 vCPUs (Intel Xeon).", "DD-RSH-CAM single point, with a search for lower states, in our DFT code, 2 runs (112 atoms): 419 to 1,569 s each on 16 vCPUs (AMD EPYC, Intel Xeon).", "DD-RSH-CAM relaxation, with a search for lower states, in our DFT code, 4 runs (112 atoms): 544 to 3,605 s each on 16 vCPUs (AMD EPYC, Intel Xeon).", "DD-RSH-CAM band edges of the host in our DFT code (28 atoms): 41 s on 16 vCPUs (AMD EPYC).", "DD-RSH-CAM relaxation of the host's own cell in our DFT code (28 atoms): 169 s on 8 vCPUs (Intel Xeon).", "DD-RSH-CAM band edges of the host in our DFT code (28 atoms): 123 s on 8 vCPUs (AMD EPYC).", "HSE06 single point, with a search for lower states, in our DFT code (112 atoms): 471 s on 16 vCPUs (Intel Xeon).", "HSE06 single point of a reference in our DFT code, 2 runs (2 atoms): 22 to 30 s each on 8 vCPUs (AMD EPYC).", "r²SCAN single point, with a search for lower states, in our DFT code, 4 runs (112 atoms): 63 to 429 s each on 16 vCPUs (Intel Xeon).", "r²SCAN single point of a reference in our DFT code, 2 runs (2 atoms): 3 to 5 s each on 8 vCPUs (AMD EPYC).", "G₀W₀ of the host in our DFT code (28 atoms): 31 s on 16 vCPUs (AMD EPYC).", "G₀W₀ of a doped supercell in our DFT code, 2 runs (112 atoms): 236 to 448 s each on 16 vCPUs (Intel Xeon)."]}